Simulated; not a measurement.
{"formula": "Ca2YZrAs4", "space_group": "P2/m", "property": "relaxed structure and formation energy", "method": {"name": "r²SCAN", "program": "dft", "known_error": "On compounds other than oxides and halides in our tests, it missed measured formation enthalpies by 0.06 eV per atom and volumes by 1.6% on average. Its competing phases and elements may have used any of our builds. Put on one zero, their energies agreed within 0.13 meV per atom in nine of ten, but about one magnetic run in fifty ended in another state."}, "notes": ["A learned potential took the relaxation's first steps, and DFT finished it. No distortion of lower symmetry was looked for, except any that an order of spins or orbitals brings, so the crystal may be unstable against one.", "The hull is built from a list of measured and predicted phases of these elements, in the same method. Most of those were relaxed by a learned potential and then loosely by DFT, which in a few left the potential's cell as it was.", "In our tests the cohesive energies of 22 transition metals missed by 0.4 eV per atom on average, and a compound carries its elements' errors in proportion.", "The states at the Fermi level are averaged over about 0.1 eV.", "A label such as Ca1 counts that element's sites, in the structure's order.", "Through its 6 As, Ca1 shares edges with 6 Ca, 4 Y and 2 Zr, and corners with 6 Zr. Through its 6 As, Ca2 shares edges with 6 Ca, 2 Y and 4 Zr, and corners with 6 Y. Through its 6 As, Y shares edges with 6 Ca, 2 Y and 4 Zr, and corners with 6 Ca. Through its 6 As, Zr shares edges with 6 Ca, 4 Y and 2 Zr, and corners with 6 Ca.", "Our list of phases has no other structure of this formula, so none was compared."], "values": {"formation_energy_eV_per_atom": -1.422, "energy_above_hull_meV_per_atom": 58, "cohesive_energy_eV_per_atom": 4.6, "band_gap_eV": 0.0, "states_at_fermi_level_per_eV_per_atom": 0.33, "unenhanced_sommerfeld_coefficient_mJ_per_K2_per_mol_of_atoms": 0.77, "density_g_per_cm3": 4.77, "volume_Å3_per_atom": 24.39, "magnetic_order": "none", "dimensions_of_bonding": 3, "is_polar": false, "nearest_neighbours_Å": {"Zr–As": 2.77, "Y–As": 2.87, "Ca–As": 2.93}, "neighbours": {"Ca1": "6 As (4 at 3.02 and 2 at 3.03 Å) [CaAs₆ octahedron, angles 84 to 96°]", "Ca2": "6 As (2 at 2.93 and 4 at 2.94 Å) [CaAs₆ octahedron, angles 84 to 96°]", "Y": "6 As (4 at 2.87 and 2 at 2.88 Å) [YAs₆ octahedron, angles 86 to 94°]", "Zr": "6 As (2 at 2.77 and 4 at 2.78 Å) [ZrAs₆ octahedron, angles 87 to 93°]", "As1": "1 Zr at 2.77 Å, 2 Y at 2.87 Å and 3 Ca (2 at 2.94 and 1 at 3.03 Å)", "As2": "2 Zr at 2.78 Å, 1 Y at 2.88 Å and 3 Ca (1 at 2.93 and 2 at 3.02 Å)"}, "lowest_mixture_of_other_formulas": [{"formula": "CaZrAs2", "space_group": "R-3m", "share_of_atoms": 0.5, "formation_energy_eV_per_atom": -1.407, "structure_is_from": "Alexandria"}, {"formula": "CaAs", "space_group": "P-62m", "share_of_atoms": 0.25, "formation_energy_eV_per_atom": -1.288, "structure_is_from": "the Materials Project"}, {"formula": "YAs", "space_group": "Fm-3m", "share_of_atoms": 0.25, "formation_energy_eV_per_atom": -1.816, "structure_is_from": "the Materials Project"}], "energy_above_that_mixture_meV_per_atom": 58}, "structure": {"cell": {"a": 7.049, "b": 4.047, "c": 7.221, "beta": 108.73}, "sites": [["Ca", "1a", 0, 0, 0], ["Ca", "1e", 0.5, 0.5, 0], ["Y", "1f", 0, 0.5, 0.5], ["Zr", "1g", 0.5, 0, 0.5], ["As", "2m", 0.256, 0, 0.7332], ["As", "2n", 0.2679, 0.5, 0.2723]], "relaxed_in": "r²SCAN", "before_relaxation": {"source": "a calculated one from the Alexandria database", "space_group": "P2/m", "cell": {"a": 7.063, "b": 4.052, "c": 7.264, "beta": 108.65}, "sites": [["Ca", "1a", 0, 0, 0], ["Ca", "1e", 0.5, 0.5, 0], ["Y", "1f", 0, 0.5, 0.5], ["Zr", "1g", 0.5, 0, 0.5], ["As", "2m", 0.2561, 0, 0.7336], ["As", "2n", 0.2678, 0.5, 0.2719]]}}, "notes_on_the_results": {"notes": ["The formation energy is relative to fcc Ca, hcp Y (ferromagnetic in r²SCAN, unlike the real metal; the moments lower that metal by about 40 meV per Y atom), ω-Zr (lower in r²SCAN than its usual form) and black As (not its usual form).", "No moments survive from a start with parallel spins."]}, "run_times": {"relaxation_and_ground_state": ["The learned potential PET-MAD, first guess at the structure, which DFT may not use (8 atoms): 16 s on 4 vCPUs (Intel Xeon).", "r²SCAN single point, 3 runs (8 atoms): from 16 s (168 k-points, light settings) to 20 s (168 k-points, spin-polarised, light settings) on 4 vCPUs (AMD EPYC), summing to 55 s.", "r²SCAN single point (8 atoms, 420 k-points): 11 s on 16 vCPUs (AMD EPYC).", "r²SCAN relaxation (8 atoms, 200 k-points, 4 steps): 12 s on 16 vCPUs (AMD EPYC).", "r²SCAN single point with band energies (8 atoms, 240 k-points, bands at 324 k-points): 12 s on 16 vCPUs (AMD EPYC).", "Together these used 14 vCPU-minutes."]}}